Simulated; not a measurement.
{"formula": "Sr4Nb2O9", "space_group": "C2/c", "property": "relaxed structure and formation energy", "method": {"name": "r²SCAN", "program": "dft", "known_error": "On oxides and halides in our tests, it missed measured formation enthalpies by 0.07 eV per atom and volumes by 1% on average. Its competing phases and elements may have used any of our builds. Put on one zero, their energies agreed within 0.13 meV per atom in nine of ten, but about one magnetic run in fifty ended in another state."}, "notes": ["The hull is built from a list of measured and predicted phases of these elements, in the same method. Most of those were relaxed by a learned potential and then loosely by DFT, which in a few left the potential's cell as it was.", "In our tests the cohesive energies of 22 transition metals missed by 0.4 eV per atom on average, and a compound carries its elements' errors in proportion.", "A label such as Sr1 counts that element's sites, in the structure's order.", "The formation energy is relative to fcc Sr (ferromagnetic in r²SCAN, unlike the real metal; the moments lower that metal by about 8 meV per Sr atom), bcc Nb and O₂ molecules.", "The relaxed crystal is itself among the listed phases, one from the Materials Project.", "In a wide-gap oxide of Ti, V, Nb, Ta, Mo or W, the gap in r²SCAN is typically 0 to 15% below the measured edge of absorption, by our tests."], "values": {"formation_energy_eV_per_atom": -3.174, "energy_above_hull_meV_per_atom": 8, "cohesive_energy_eV_per_atom": 6.22, "band_gap_eV": 3.51, "gap_is_direct": false, "least_direct_gap_eV": 3.54, "density_g_per_cm3": 5.26, "volume_Å3_per_atom": 14.32, "magnetic_order": "none", "dimensions_of_bonding": 3, "is_polar": false, "nearest_neighbours_Å": {"Nb–O": 1.86, "Sr–O": 2.36}, "neighbours": {"Sr1": "6 O (2 at 2.36, 2 at 2.40 and 2 at 2.78 Å) [2 more O at 3.42 Å]", "Sr2": "8 O (6 at 2.47 to 2.52 and 2 at 3.07 Å)", "Sr3": "8 O (7 at 2.42 to 2.82 and 1 at 3.40 Å) and 2 Nb at 3.32 and 3.36 Å [1 more O at 3.66 Å]", "Sr4": "11 O at 2.52 to 3.22 Å", "Sr5": "8 O at 2.51 to 2.90 Å [1 more O at 3.22 Å]", "Nb1, Nb2 and Nb3": "6 O at 1.86 to 2.26 Å [NbO₆ octahedron, uneven bonds, angles 81 to 104°]", "O1 and O3": "1 Nb at 1.94 to 1.97 Å and 3 Sr at 2.36 to 2.53 Å", "O2": "2 Nb at 1.94 and 2.17 Å (159° apart) and 2 Sr at 2.60 and 2.67 Å", "O4": "2 Nb at 2.11 and 2.12 Å (172° apart) and 4 Sr at 2.58 to 3.21 Å", "O5": "1 Nb at 1.89 Å and 5 Sr (1 at 2.40, 3 at 2.79 to 2.89 and 1 at 3.40 Å)", "O6": "1 Nb at 1.96 Å and 5 Sr at 2.49 to 3.02 Å", "O7": "2 Nb at 1.96 and 2.26 Å (159° apart) and 3 Sr (1 at 2.56, 1 at 2.70 and 1 at 2.73 Å)", "O8": "1 Nb at 1.86 Å and 4 Sr (3 at 2.47 to 2.61 and 1 at 3.20 Å)", "O9": "1 Nb at 1.98 Å and 4 Sr at 2.42 to 3.07 Å"}, "shortest_distances_of_other_pairs_Å": {"Sr–Sr": 3.54}, "lowest_mixture_of_other_formulas": [{"formula": "Sr6Nb2O11", "space_group": "P1", "share_of_atoms": 0.543, "formation_energy_eV_per_atom": -3.145, "structure_is_from": "Alexandria"}, {"formula": "Sr5Nb4O15", "space_group": "P-3c1", "share_of_atoms": 0.457, "formation_energy_eV_per_atom": -3.215, "structure_is_from": "the Materials Project"}], "energy_above_that_mixture_meV_per_atom": 3}, "structure": {"cell": {"a": 10.107, "b": 17.752, "c": 10.189, "beta": 109.99}, "sites": [["Sr", "4e", 0, 0.2432, 0.25], ["Sr", "4e", 0, 0.6121, 0.25], ["Sr", "8f", 0.1204, 0.2252, 0.6251], ["Sr", "8f", 0.1161, 0.4268, 0.1298], ["Sr", "8f", 0.1297, 0.0769, 0.1234], ["Nb", "4c", 0.25, 0.25, 0], ["Nb", "4e", 0, 0.9227, 0.25], ["Nb", "8f", 0.2476, 0.4216, 0.4981], ["O", "8f", 0.0821, 0.3128, 0.9738], ["O", "8f", 0.0972, 0.0048, 0.8924], ["O", "8f", 0.0979, 0.1476, 0.4162], ["O", "8f", 0.1133, 0.1655, 0.8788], ["O", "8f", 0.1357, 0.3482, 0.3751], ["O", "8f", 0.1417, 0.4913, 0.8977], ["O", "8f", 0.149, 0.075, 0.6669], ["O", "8f", 0.167, 0.4297, 0.6362], ["O", "8f", 0.2302, 0.2074, 0.1717]], "relaxed_in": "r²SCAN", "before_relaxation": {"source": "a calculated one from the Alexandria database", "space_group": "C2/c", "cell": {"a": 10.237, "b": 17.93, "c": 10.364, "beta": 109.96}, "sites": [["Sr", "4e", 0, 0.242, 0.25], ["Sr", "4e", 0, 0.6072, 0.25], ["Sr", "8f", 0.1174, 0.2261, 0.6266], ["Sr", "8f", 0.1196, 0.4251, 0.1266], ["Sr", "8f", 0.1296, 0.078, 0.1188], ["Nb", "4c", 0.25, 0.25, 0], ["Nb", "4e", 0, 0.9239, 0.25], ["Nb", "8f", 0.247, 0.4202, 0.499], ["O", "8f", 0.0828, 0.3154, 0.9633], ["O", "8f", 0.0924, 0.0042, 0.8935], ["O", "8f", 0.0966, 0.1487, 0.4203], ["O", "8f", 0.1135, 0.1654, 0.8811], ["O", "8f", 0.1284, 0.3475, 0.3813], ["O", "8f", 0.1436, 0.4906, 0.9032], ["O", "8f", 0.1539, 0.0771, 0.6715], ["O", "8f", 0.1736, 0.4301, 0.6426], ["O", "8f", 0.2205, 0.2119, 0.1709]]}}, "notes_on_the_results": {"notes": ["DFT reaches this structure both by itself and after a learned potential has taken the relaxation's first steps. No distortion of lower symmetry was looked for, except any that an order of spins or orbitals brings, so the crystal may be unstable against one.", "Through its 6 to 11 O, each Sr shares faces with 0 to 7 Sr and 0 to 4 Nb, edges with 2 to 8 Sr and 0 to 4 Nb, and corners with 2 to 8 Sr and 0 to 6 Nb. Through its 6 O, Nb1 shares edges with 10 Sr, and corners with 2 Sr and 2 Nb (Nb–O–Nb 172°). Through its 6 O, Nb2 shares faces with 4 Sr, edges with 4 Sr, and corners with 6 Nb (Nb–O–Nb 159 to 172°). Through its 6 O, Nb3 shares faces with 5 Sr, an edge with 1 Sr, and corners with 6 Sr and 2 Nb (Nb–O–Nb 159°).", "The crystal lies 8 meV per atom above another structure of this formula, one from the Materials Project in space group P6_3/m. That structure has a formation energy of −3.182 eV per atom and 15.7 Å³ per atom, and is listed with 30 atoms in its primitive cell. On its own mesh of k-points, that structure's gap is 4.3 eV in r²SCAN.", "No moments survive from a start with parallel spins.", "The band gap is indirect, from Γ to the zone-boundary point k = (0, 1, 0). The least direct gap lies at a point near k = (0.39, 1, −0.37). Here k is in the reciprocal axes of the conventional cell."]}, "run_times": {"relaxation_and_ground_state": ["The learned potential PET-MAD, first guess at the structure, which DFT may not use (60 atoms): 35 s on 4 vCPUs (AMD EPYC).", "r²SCAN single point, 3 runs (60 atoms): from 31 s to 52 s (both of those: 18 k-points, spin-polarised) on 16 vCPUs (Intel Xeon), summing to 1.9 min.", "r²SCAN relaxation, 2 runs (60 atoms): 19 s (8 k-points, 6 steps) and 22 s (18 k-points, 5 steps) on 16 vCPUs (AMD EPYC).", "r²SCAN single point with band energies, 3 runs (60 atoms, 18 k-points): from 16 s (bands at 17 k-points) to 48 s (bands at 30 k-points) on 16 vCPUs, summing to 84 s.", "Together these used 67 vCPU-minutes."]}}